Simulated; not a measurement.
{"film": "amorphous InGaZnO₄ (cooled at 3 K/ps)", "defect": "a proton", "series": "Protons in whole cells of amorphous In–Ga–Zn oxides, from film to film", "method": "Plane-wave PAW DFT in our DFT code, at the one k-point (¼, ¼, ¼) and at the film's own fixed lattice. r²SCAN found the structures, with the middle of a smooth cutoff at 330 eV in the searches and then at 540 eV. HSE06, DD-PBE0 and HISS are single points at those structures, at 510 eV. DD-PBE0 has 1/ε∞ = 0.275 of exact exchange, by the film's calculated ε∞, and HISS is a double range-separated hybrid. An even number of electrons was relaxed without spin, and then tested for a lower magnetic state in r²SCAN, but not in the hybrids. \"HSE06, relaxed\" has each structure converged again in HSE06. The search alone was at the k-point (½, ½, ½). A site is named by the metals about its O in the perfect film. The proton was relaxed from three starts on every O, and from more on the lower ones, with no anneal of the film. The hydride was relaxed in holes throughout the cell, and again about the lowest. A minimum or a hop wasn't kept if its atoms that move over 0.5 Å are 20 or more, and form a chain across the cell, and so join their own images. A glass can relax for good when it's disturbed. So at low or limiting minima the defect was undone and the film relaxed, and any gain of over 0.05 eV was added back there, and at each minimum that is nearer to that film than to the first. That test can miss a gain, so a low site may still owe some of its depth to one. It can also find a gain that a form hadn't taken, which puts that form too high. At −1, H was also searched throughout the cell as a hydroxyl beside two electrons that metals trap, mostly by drawing two metals together as the O between them made way. That search was at (¼, ¼, ¼), and passed over any form whose undoing left the glass itself lower. Each such form has its own correction for images. It had no hops, so how fast it arises is unknown. The table's energies are r²SCAN single points at 540 eV on the search's structures. An O's lowest minimum may also be one that the search for hops came upon, and the low sites were searched hardest. The cell's lowest were relaxed again at 540 eV. A linear fit of ours, of the hybrids' energies to interatomic distances, then picked any further minima of charge +1 that a hybrid might put under the lowest, and up to three of those were converged too. One was passed over if it lay in another relaxed film, or if its own or a neighbour's undoing showed a gain in r²SCAN, or by that fit one of over half its depth in a hybrid. No value is the fit's. A formation energy has the Fermi level at the same method's conduction edge, with the atoms at rest, counts O from ½O₂ and H from ½H₂, and has Kumagai and Oba's correction for a charge's images, as the mean over the cell's converged structures at that charge. The level is the Fermi level at which the lowest forms that were found at the two charges tie, wherever they lie in the cell. It's counted from that edge, so one in the gap is negative. Lengths, charges and harmonic wavenumbers are r²SCAN's. In, Ga and Zn count as bonded to O within 2.65, 2.35 and 2.5 Å, and to H within 2.45, 2.2 and 2.25. A bond to O is broken or made if it passes that by 0.15 Å on both sides.", "film's_making": "The film is modelled by 8 cubic, periodic and stoichiometric cells of 168 atoms, with no surface and no hydrogen of their own. A learned potential cooled each from a melt, at 3 K/ps from 1,900 to 700 K, at no pressure. r²SCAN relaxed the cells to zero pressure, though a cube keeps a shear stress of about 1 GPa, and aged them: it put a vacancy (neutral, and +2) or a proton at each O, or a hydride beside each metal atom, relaxed, undid that and relaxed again, and kept any form that was over 0.04 eV lower with no O–O or metal–metal bond. A wider search can still find lower ones. A sputtered or ALD film isn't made so, and its structure may differ.", "known_errors": "In six cells of different compositions, r²SCAN's search for the proton went on with more starts at every O and about 70% more hops, which lowered the lowest site in one, by 0.06 eV. An anneal by a learned potential, of 32 ps at up to 900 K, then led to a deeper site in two, by 0.12 and 0.18 eV (9 and 15% of the long-range barrier), or in all six, by up to 0.5, if changes that span the cell count. None of those cells was of lowered density. Some of a site's depth in a hybrid may be a gain of the film's that r²SCAN lacks. The remaining tests were of defects at single sites in such films. Forms in five compositions were relaxed again in cells eight times as large, in r²SCAN at the lower cutoff and with no new search. Some bare vacancies then gave their electrons to the band, and fell by 0.4 to 1.5 eV (30% of r²SCAN's gap or more), so the small cell can hold forms that a film wouldn't. They were all three neutral ones whose filled level lay within 0.3 eV of the conduction edge, three of 13 from there to 0.7, and seven of nine at +1 within 0.6, but none of 13 deeper forms. With electrons kept at the defect, 39 levels moved by 0.05 eV (root mean square; 4% of that gap), and 81 formation energies by 0.06, but 20 others, in which more than five atoms move over 0.5 Å, by 0.18 (15%). At the same structures, 16 r²SCAN levels differed in VASP by 0.04 eV, and 40 formation energies by 0.07 (root mean squares; 3 and 5% of the gap). From each method's conduction edge, 29 levels lay on average 0.57 eV higher in r²SCAN than in the RPA with G₀W₀'s edge, and 0.40 higher in HSE06 (19 and 14% of G₀W₀'s gap). DD-PBE0's and HISS's differed from the RPA's by 2 and 5% of it (root mean squares), though their gaps are 17% wider. Those tests were made before the hydroxyl was searched at −1. With about twice the starts its energy stayed within 0.05 eV at 17 of 24 sites, fell at six, by up to 0.3 eV (about 25% of r²SCAN's gap), and rose at one, by 0.4. A site then also starts from the whole cell's other minima, which lowered about one in eight, by a median of 0.3 eV and up to 1.2. Others may be missed by as much. In cells eight times as large, 20 forms with two electrons trapped beside one H were relaxed again too. Five of the nine whose filled level lay over r²SCAN's conduction edge or within 0.3 eV of it gave them to the band, but none of 11 deeper ones. With their electrons kept, their levels moved by 0.05 eV (root mean square; 3% of r²SCAN's gap). With the hydroxyl, 13 r²SCAN levels differed in VASP by 0.02 eV (2% of the gap), and 11 lay on average 0.57 eV over the RPA's, HSE06's 0.36 over, DD-PBE0's 0.04 under and HISS's 0.06 over (19, 12, 1 and 2% of G₀W₀'s gap). The correction for images puts its whole charge at the H, which by a model of two point charges lowers its level by about 0.02 eV.", "lab_check": "We found no measured thermodynamic level or formation energy of this defect in an amorphous film, so those and their trends with composition are unchecked. r²SCAN and HSE06 make H a shallow donor in crystalline ZnO, In₂O₃ and β-Ga₂O₃, as H or muonium is observed to be, while DD-PBE0 and HISS put its (+1/−1) level 0.3 eV under β-Ga₂O₃'s conduction edge. In dense amorphous InGaZnO₄ each method makes the lowest H⁺ stabler than the lowest H⁻ up to the conduction edge, in all eight cells, and in HSE06 no neutral atom was stable at any of 58 sites, as measured carriers and muons imply. A hydroxyl beside two trapped electrons, which was searched after that check, is stabler than the cell's lowest H⁺ at the edge in one of them in DD-PBE0 and HISS, and in none in r²SCAN or HSE06. With no bar set, H⁻'s filled level there (at the 50 or so sites where it stood out from the valence band) was on average 27% shallower in HSE06 than a measured state that grows with H but may be OH's, and 3 to 6% deeper in HISS and DD-PBE0. Five of hydrogen's harmonic wavenumbers in crystalline ZnO and In₂O₃ were 5.3% from measured ones in r²SCAN (root mean square, with the stretches' anharmonicity taken out), which just misses our bar of 5%. HSE06's gap of amorphous InGaZnO₄ is 21% under measured ones, and DD-PBE0's and HISS's are 8 to 9% over.", "cell": {"name": "cell 6", "atoms": "In24 Ga24 Zn24 O96", "side_Å": 12.9, "film's_density_g/cm³": 5.88, "defects_per_cm³": "5e+20"}, "table_in_r²SCAN": {"columns": "the O and its metals; and at its lowest minimum, H's distances to that O and to the next in Å, the furthest move of an atom of the film in Å, and the energy. Energies are in eV, over the table's lowest.", "rows": ["72 InGaZn2 0.975 2.05 0.9 0.70", "73 In3 0.976 2.03 0.2 0.71", "74 InGaZn2 0.987 1.82 0.4 0.87", "75 InGa2 0.980 2.04 0.2 1.23", "76 InZn3 1.012 1.63 1.0 0.61", "77 In2GaZn 0.991 1.83 0.5 1.43", "78 InZn3 0.989 1.89 1.6 0.48", "79 GaZn2 0.984 1.95 1.8 0.00", "80 In2GaZn 1.003 1.72 0.6 1.30", "81 In2Ga 0.981 2.12 0.7 0.97", "82 In3Ga 1.058 1.39 0.3 1.60", "83 InGaZn 0.974 1.96 0.8 1.14", "84 Ga2Zn 0.981 2.20 0.5 1.79", "85 Ga2Zn2 1.035 1.47 0.9 1.08", "86 In3Ga 0.979 1.79 1.0 1.26", "87 InGa2Zn 0.983 1.84 0.4 1.00", "88 In2Zn2 1.000 1.74 0.4 0.86", "89 Ga2Zn 0.977 2.32 0.8 0.72", "91 InGaZn 0.995 1.69 0.8 0.66", "92 In2Zn 0.994 1.75 0.2 0.64", "93 InGaZn 1.014 1.76 0.9 0.93", "94 In2Zn2 1.003 1.64 0.7 0.37", "95 In2GaZn 0.974 2.02 0.8 0.44", "96 In2Ga2 0.972 2.12 1.0 0.80", "97 InGaZn 0.993 1.74 0.4 1.08", "98 Ga2Zn2 1.000 1.62 0.9 0.87", "99 InGaZn2 0.996 1.68 0.4 1.37", "100 In2Ga 0.975 2.16 0.3 1.65", "101 In3Ga 0.993 1.54 0.5 1.34", "102 InGaZn2 0.995 1.76 0.8 0.84", "103 InGa2 0.986 2.01 0.8 1.14", "104 In3 0.970 2.58 0.8 1.09", "105 In2Zn2 0.974 2.31 0.9 0.91", "106 In2Ga 0.978 2.37 0.4 1.25", "107 Ga2Zn 0.976 2.96 0.3 1.87", "108 In2Ga2 1.021 1.51 0.4 1.97", "109 In2GaZn 1.028 1.50 0.5 0.70", "110 In2GaZn 0.992 1.80 0.6 1.38", "111 In3Ga 0.975 2.08 0.7 1.23", "112 In3Zn 0.986 1.59 0.8 1.12", "113 InGa2 1.081 1.38 0.3 1.55", "114 InGaZn 0.971 2.40 0.7 0.80", "115 InGaZn 0.978 2.14 0.7 0.74", "116 InGa2 0.987 2.02 0.5 1.34", "117 InGaZn2 1.019 1.67 1.9 0.34", "118 InGaZn 0.970 2.25 0.4 1.38", "119 Ga2Zn2 0.973 1.93 0.6 1.15", "120 In2Ga 0.979 1.87 0.5 0.41", "121 InGa2 1.031 1.48 0.9 1.06", "122 InGa2 0.976 2.44 0.3 1.95", "123 In2Ga 0.984 1.95 0.3 0.82", "124 InGa2Zn 0.980 1.92 1.0 1.80", "125 In2Zn 0.974 2.05 0.6 0.90", "126 InGaZn2 0.973 2.03 0.8 1.25", "127 InGaZn 1.010 1.57 0.2 0.45", "128 In2GaZn 0.969 2.34 0.7 1.48", "129 InGaZn2 0.975 2.20 0.5 1.22", "130 Ga3 1.032 1.54 0.4 1.10", "131 InZn3 0.974 2.24 0.7 0.78", "132 Ga2Zn 1.006 1.67 0.4 0.93", "134 InGaZn 0.974 1.95 0.3 1.33", "135 InZn3 0.975 2.29 0.6 1.03", "136 In2GaZn 0.986 1.75 0.9 1.33", "137 InGa2 0.976 2.25 0.3 1.49", "138 In2GaZn 0.988 1.83 0.9 1.16", "139 Ga2Zn 0.972 2.03 0.2 1.25", "140 In2Ga2 0.973 2.55 0.7 1.20", "141 In2Ga 0.978 1.87 0.3 0.63", "142 InGaZn2 1.054 1.42 0.6 0.74", "143 In3Zn 0.988 1.77 0.3 1.00", "144 InGaZn 0.979 2.23 0.4 0.86", "145 In3Zn 1.013 1.61 1.8 0.18", "146 In2Ga 0.993 1.65 0.9 0.80", "147 InGaZn2 1.034 1.56 0.6 1.54", "148 InGaZn 1.047 1.60 0.4 1.01", "149 Ga2Zn 0.973 2.34 0.3 1.60", "150 InGa2 1.056 1.47 0.8 0.57", "151 InGaZn2 0.981 2.00 0.4 0.75", "152 GaZn3 0.970 2.35 0.6 1.34", "153 In2Zn 0.972 2.43 0.9 0.58", "154 InGaZn 0.982 1.86 0.7 0.45", "155 InZn3 0.991 1.79 0.9 0.57", "156 Ga2Zn 0.977 2.27 0.8 1.43", "157 Ga2Zn 0.989 1.83 0.6 0.80", "158 In2Zn2 0.999 1.66 1.6 0.31", "159 GaZn2 0.973 2.14 0.7 0.63", "160 In2GaZn 0.988 1.96 1.6 0.96", "161 InZn3 0.975 2.24 1.5 1.49", "162 In2Ga 1.002 1.79 1.9 0.52", "163 In2Zn 0.973 2.52 0.5 0.97", "164 GaZn3 1.019 1.52 0.8 0.39", "165 In4 1.041 1.48 0.9 1.67", "166 InGaZn 0.980 2.27 0.8 0.94", "167 In2Ga2 0.990 1.83 0.7 2.06"], "mean_eV": 1.03, "standard_deviation_eV": 0.43, "mean_by_metals_eV": {"In2Zn2": "0.61 at 4 sites", "In3Zn": "0.77 at 3 sites", "In2Zn": "0.77 at 4 sites", "InZn3": "0.83 at 6 sites", "In2Ga": "0.88 at 8 sites", "InGaZn": "0.90 at 13 sites", "InGaZn2": "0.96 at 10 sites", "Ga2Zn2": "1.03 at 3 sites", "In2GaZn": "1.13 at 9 sites", "InGa2": "1.29 at 8 sites", "Ga2Zn": "1.30 at 8 sites", "In3Ga": "1.36 at 4 sites", "In2Ga2": "1.51 at 4 sites"}}, "O_on_which_no_minimum_was_kept": {"In3Ga": 1, "InGaZn": 1}, "cell's_gap_eV": {"r²SCAN": 1.44, "HSE06": 2.57, "DD-PBE0": 3.51, "HISS": 3.5, "HSE06, relaxed": 2.64}, "lowest_at_charge_+1": [{"site": "O 79 (GaZn2)", "its_metals_in_the_perfect_film_(and_how_many_O_each_has)": "Ga at 1.81 Å (4 O), Zn at 1.97 Å (4 O), Zn at 2.04 Å (5 O)", "hydrogen_is": "a hydroxyl", "hydrogen": [{"nearest_O_Å": 0.984, "next_O_Å": 1.95, "between_those_O_Å": 2.92, "nearest_O's_metals": "Ga at 1.84 Å (4 O), Zn at 2.02 Å (5 O)", "Bader_charge_e": 0.63}], "H's_wavenumbers_cm⁻¹": [3376, 1146, 728], "film's_change": {"furthest_move": "Zn by 1.83 Å", "move_over_0.5_Å": "2 Zn, 1 O and 1 In", "bonds_broken": "2 Zn–O", "bonds_made": "3 Zn–O"}, "atoms_within_3.5_Å_xyz": "H 0.00 0.00 0.00; O 0.09 -0.93 0.30; O 0.07 1.93 -0.29; Ga 1.62 -1.79 -0.27; Zn -1.18 -1.31 1.82; O -1.04 0.88 2.26; In 0.56 2.16 1.79; Zn 1.91 2.14 -1.00; O 3.14 -0.80 0.30; Ga -1.45 2.92 -0.50; O 2.51 2.03 0.82; O 1.69 0.45 2.88; O -2.13 -2.15 -1.69", "formation_energy_eV": {"r²SCAN": -1.34, "HSE06": -1.2, "DD-PBE0": -0.82, "HISS": -0.92, "HSE06, relaxed": -1.17}}, {"site": "O 79 (GaZn2)", "its_metals_in_the_perfect_film_(and_how_many_O_each_has)": "Ga at 1.81 Å (4 O), Zn at 1.97 Å (4 O), Zn at 2.04 Å (5 O)", "hydrogen_is": "a hydroxyl", "hydrogen": [{"nearest_O_Å": 0.984, "next_O_Å": 1.85, "between_those_O_Å": 2.73, "nearest_O's_metals": "Ga at 1.85 Å (4 O), Zn at 2.04 Å (4 O)", "Bader_charge_e": 0.62}], "H's_wavenumbers_cm⁻¹": [3381, 1039, 646], "film's_change": {"furthest_move": "Zn by 1.51 Å", "move_over_0.5_Å": "1 Zn, 4 O and 1 In", "bonds_broken": "1 In–O and 2 Zn–O", "bonds_made": "2 Zn–O"}, "atoms_within_3.5_Å_xyz": "H 0.00 0.00 0.00; O -0.04 -0.88 -0.44; O -0.88 1.25 1.04; Zn -1.45 -1.66 0.81; Ga 1.43 -1.58 -1.32; O 1.71 0.13 1.97; In 0.36 2.78 0.46; Ga 2.83 0.59 0.65; O 2.19 2.05 -0.25; Zn -2.76 1.17 0.47; O 2.99 -0.61 -0.83; O -1.30 -1.20 2.62; O -3.22 -0.64 0.32; O 0.12 3.01 -1.68", "formation_energy_eV": {"r²SCAN": -1.26, "HSE06": -1.24, "DD-PBE0": -0.9, "HISS": -1.17, "HSE06, relaxed": -1.22}}], "lowest_H⁻_at_charge_−1,_from_164_starts": [{"hydrogen_is": "H on metal", "hydrogen": [{"nearest_O_Å": 2.446, "its_metals": "Zn at 1.58 Å (3 O), In at 2.08 Å (4 O)", "Bader_charge_e": -0.41}], "H's_wavenumbers_cm⁻¹": [1687, 775, 592], "film's_change": {"furthest_move": "Zn by 1.01 Å", "move_over_0.5_Å": "1 Zn and 1 O", "bonds_broken": "1 Zn–O", "bonds_made": "2 Zn–O"}, "atoms_within_3.5_Å_xyz": "H 0.00 0.00 0.00; Zn 1.12 1.10 -0.11; In -0.80 -0.74 1.78; O -1.61 1.22 1.38; O 0.71 -2.14 1.28; O 1.75 0.84 -1.93; Zn 0.51 -2.66 -0.57; O -0.94 -2.12 -1.79; Zn 0.61 -1.15 -2.83; O 2.45 1.54 1.15; O -2.28 -1.95 1.03; O -2.98 0.13 -1.36; Zn -2.66 -1.72 -0.83; O 0.63 3.19 -0.95", "formation_energy_eV": {"r²SCAN": 1.01, "HSE06": 0.84, "DD-PBE0": 0.43, "HISS": 0.43, "HSE06, relaxed": 0.81}}, {"hydrogen_is": "H on metal", "hydrogen": [{"nearest_O_Å": 2.485, "its_metals": "Zn at 1.85 Å (3 O), In at 1.87 Å (4 O)", "Bader_charge_e": -0.42}], "H's_wavenumbers_cm⁻¹": [1344, 985, 627], "film's_change": {"furthest_move": "In by 0.86 Å", "move_over_0.5_Å": "1 In and 1 O", "bonds_broken": "1 In–O", "bonds_made": "1 In–O"}, "atoms_within_3.5_Å_xyz": "H 0.00 0.00 0.00; Zn 1.72 -0.21 0.63; In 0.13 1.05 -1.54; O 2.16 0.10 -1.22; O -1.29 0.44 2.15; O -2.62 -0.52 -0.63; O 0.95 2.65 -0.22; O 1.25 -1.93 1.68; Zn 1.09 -1.85 -2.11; O -0.53 -2.77 -1.08; In -2.76 0.98 0.81; O -1.88 2.41 -0.37; In -0.51 -1.46 2.73; O 0.27 -0.47 -3.13; Zn -2.25 -2.36 -0.13; Zn 0.83 -3.27 0.24; O 2.76 0.77 1.89", "formation_energy_eV": {"r²SCAN": 1.06, "HSE06": 0.9, "DD-PBE0": 0.5, "HISS": 0.58, "HSE06, relaxed": 0.85}}], "level_(+1/−1)_with_H⁻_alone_at_−1,_from_the_conduction_edge_eV": {"r²SCAN": 1.17, "HSE06": 1.04, "DD-PBE0": 0.66, "HISS": 0.8, "HSE06, relaxed": 1.01}, "methods_agree_on_its_sign": true, "lowest_hydroxyls_beside_two_trapped_electrons_at_charge_−1,_from_391_starts": [{"hydrogen_is": "a hydroxyl", "hydrogen": [{"nearest_O_Å": 0.98, "next_O_Å": 2.01, "between_those_O_Å": 2.98, "nearest_O's_metals": "Ga at 1.85 Å (4 O), Zn at 2.02 Å (5 O)", "Bader_charge_e": 0.62}], "trapped_electrons": {"of_the_highest_filled_level": "Zn with 2 O has 24% (and gains 0.56 e), In with 4 O has 15% (and gains 0.46 e)", "closest_of_those_metals": "Zn–In at 2.66 Å, against 3.41 in the perfect film"}, "H's_wavenumbers_cm⁻¹": [3438, 1118, 663], "film's_change": {"furthest_move": "Zn by 1.77 Å", "move_over_0.5_Å": "2 Zn, 2 O and 1 In", "bonds_broken": "3 Zn–O", "bonds_made": "3 Zn–O"}, "atoms_within_3.5_Å_xyz": "H 0.00 0.00 0.00; O 0.13 -0.92 0.31; O 0.03 1.98 -0.38; Ga 1.61 -1.78 -0.38; Zn -1.23 -1.42 1.72; O -1.05 0.93 2.18; In 0.53 2.23 1.71; Zn 1.84 2.29 -1.08; O 3.12 -0.76 0.25; O -2.19 -1.75 -1.76; O 1.68 0.53 2.80; O 2.48 2.09 0.72; Ga -1.45 3.02 -0.56; Ga 3.03 0.59 1.57", "formation_energy_eV": {"r²SCAN": 0.46, "HSE06": 0.18, "DD-PBE0": -0.21, "HISS": -0.13, "HSE06, relaxed": 0.12}, "notes": ["Here, in r²SCAN, the highest filled level lies over the conduction edge or within 0.3 eV of it, so in a larger cell the band may take its electrons."]}, {"hydrogen_is": "a hydroxyl", "hydrogen": [{"nearest_O_Å": 1.001, "next_O_Å": 1.63, "between_those_O_Å": 2.59, "nearest_O's_metals": "Zn at 1.96 Å (4 O), In at 2.12 Å (5 O)", "Bader_charge_e": 0.6}], "trapped_electrons": {"of_the_highest_filled_level": "In with 2 O has 39% (and gains 0.98 e)"}, "H's_wavenumbers_cm⁻¹": [3002, 1266, 918], "film's_change": {"furthest_move": "In by 1.71 Å", "move_over_0.5_Å": "2 In, 1 Zn and 4 O", "bonds_broken": "4 In–O, 2 Ga–O and 2 Zn–O", "bonds_made": "1 In–O, 1 Ga–O and 2 Zn–O"}, "atoms_within_3.5_Å_xyz": "H 0.00 0.00 0.00; O -0.45 -0.70 -0.56; O 0.16 1.41 0.82; Zn -2.17 -0.39 0.33; In 0.16 0.12 -2.42; Ga 0.02 0.63 2.45; O 1.91 1.00 -1.53; O -1.46 -0.44 2.18; Zn -1.19 2.53 -0.01; Zn 1.76 2.30 -0.02; O 1.58 -0.39 2.53; In 0.93 -2.36 1.88; O -2.82 1.44 -0.11; O -1.41 1.64 -2.56", "formation_energy_eV": {"r²SCAN": 0.59, "HSE06": 0.36, "DD-PBE0": -0.01, "HISS": 0.18, "HSE06, relaxed": 0.29}, "notes": ["Here, in r²SCAN, the highest filled level lies over the conduction edge or within 0.3 eV of it, so in a larger cell the band may take its electrons.", "The film doesn't go back once this form is undone, but in r²SCAN stays 0.39 eV over where it began, which could hide a gain of its own."]}, {"hydrogen_is": "a hydroxyl", "hydrogen": [{"nearest_O_Å": 0.975, "next_O_Å": 2.01, "between_those_O_Å": 2.95, "nearest_O's_metals": "Zn at 1.96 Å (3 O), In at 2.17 Å (5 O), Zn at 2.28 Å (5 O)", "Bader_charge_e": 0.6}], "trapped_electrons": {"of_the_highest_filled_level": "In with 4 O has 28% (and gains 0.83 e), Zn with 3 O has 13% (and gains 0.16 e)", "closest_of_those_metals": "In–Zn at 2.83 Å, against 3.22 in the perfect film"}, "H's_wavenumbers_cm⁻¹": [3543, 895, 678], "film's_change": {"furthest_move": "O by 1.79 Å", "move_over_0.5_Å": "1 O", "bonds_broken": "1 In–O"}, "atoms_within_3.5_Å_xyz": "H 0.00 0.00 0.00; O 0.94 0.18 -0.21; O -1.99 -0.18 -0.21; O -0.05 -2.49 -0.66; Zn 1.39 -1.49 -1.69; O -0.66 0.77 2.47; Zn 2.51 0.13 0.95; In 1.18 1.74 -1.70; Zn -1.75 -2.06 0.31; In -2.16 1.39 1.17; O 0.90 -0.10 -2.90; O 1.86 -1.57 2.06; O -1.41 2.91 0.05; Zn 1.41 -2.91 0.63; In 0.11 -1.12 3.12; O -1.08 -2.42 2.08; O 1.59 3.00 0.04", "formation_energy_eV": {"r²SCAN": 0.66, "HSE06": 0.39, "DD-PBE0": 0.0, "HISS": 0.13, "HSE06, relaxed": 0.36}, "notes": ["Here, in r²SCAN, the highest filled level lies over the conduction edge or within 0.3 eV of it, so in a larger cell the band may take its electrons."]}], "that_level_with_the_lower_of_H⁻_and_a_hydroxyl_beside_two_trapped_electrons_eV": {"r²SCAN": 0.9, "HSE06": 0.71, "DD-PBE0": 0.34, "HISS": 0.52, "HSE06, relaxed": 0.67}, "methods_agree_on_that_one's_sign": true, "note_on_it": "In r²SCAN it rests on a shallow trap, whose electrons the band may take in a larger cell.", "notes": ["The defect was undone at 94 minima of charge +1, and the film gained under 0.05 eV at each."], "run_times": ["rough r²SCAN relaxations of a search, in our DFT code, 178 runs (168 to 169 atoms): 140 to 3,111 s each on 4 vCPUs (AMD EPYC, Intel Xeon).", "r²SCAN single points at the search's sites, with the search for lower states, in our DFT code, 4 runs (169 atoms): 79 to 98 s each on one H200.", "r²SCAN single points at the search's sites, with the search for lower states, in our DFT code (169 atoms): 19 s on one H100.", "r²SCAN relaxation and single point, in our DFT code, 6 runs (169 atoms): 13 to 19 s each on one H200.", "single points in HSE06, DD-PBE0, HISS, with the search for lower states, in our DFT code, 18 runs (168 to 169 atoms): 37 to 62 s each on one H200.", "HSE06 relaxation and single point, in our DFT code, 7 runs (168 to 169 atoms): 21 to 37 s each on one H200.", "r²SCAN relaxation and single point, in our DFT code, 7 runs (168 to 169 atoms): 199 to 592 s each on 8 vCPUs (AMD EPYC, Intel Xeon).", "rough r²SCAN relaxations of a search, in our DFT code (168 atoms): 52 s on 8 vCPUs (AMD EPYC).", "single points in r²SCAN, HSE06, DD-PBE0, HISS, with the search for lower states, in our DFT code (168 atoms): 142 s on one H200.", "single points in HSE06, with the search for lower states, in our DFT code (168 atoms): 34 s on one H200.", "the whole cell's rough r²SCAN force constants, by finite differences, in our DFT code, 15 runs (169 atoms): 118 to 162 s each on one H200.", "r²SCAN saddle search and single point, in our DFT code, 11 runs (169 atoms): 14 to 22 s each on one H200.", "HSE06 saddle search and single point, in our DFT code, 11 runs (169 atoms): 27 to 37 s each on one H200.", "the molecule H₂ in each method, in our DFT code (2 atoms): 149 s on 8 vCPUs (AMD EPYC).", "r²SCAN saddle search and single point, in our DFT code, 5 runs (169 atoms): 216 to 297 s each on 8 vCPUs (AMD EPYC, Intel Xeon).", "single points in HSE06, DD-PBE0, HISS, with the search for lower states, in our DFT code, 8 runs (169 atoms): 42 to 67 s each on one H100.", "HSE06 saddle search and single point, in our DFT code, 5 runs (169 atoms): 29 to 46 s each on one H100.", "the whole cell's rough r²SCAN force constants, by finite differences, in our DFT code, 5 runs (169 atoms): 124 to 146 s each on one H100.", "r²SCAN force constants by finite differences, in our DFT code, 6 runs (169 atoms): 10 to 15 s each on one H200.", "HSE06 relaxation and single point, in our DFT code, 3 runs (169 atoms): 23 to 31 s each on one H100.", "r²SCAN force constants by finite differences, in our DFT code, 3 runs (169 atoms): 653 to 1,154 s each on 8 vCPUs (Intel Xeon)."]}